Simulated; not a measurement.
{"formula": "In2Te5", "space_group": "C2/m", "property": "surface energy and band edges", "of": {"face": "(2 0 -1)", "termination": "Te, with Te at 0.31 Å and In at 0.95 Å beneath it as cut"}, "method": {"name": "r²SCAN+rVV10 on a slab, with HSE06 for the band edges that are marked so", "program": "dft", "known_error": "In our tests on ten faces, ionisation energies were on average 0.4 eV off in HSE06 and 0.8 in r²SCAN, and up to 1.1 and 1.7 too low (MgO), and seven faces' affinities 0.3 and 0.4 eV off on average, and up to 0.9 and 1.2; the surface energy is untested."}, "notes": ["Layers, chains or molecules can stay where the learned potential left them, with forces under the limit, so the outer atoms' moves are unsure.", "The cut breaks no bond between nearest neighbours.", "The slab is bare and stoichiometric. A learned potential (PET-OMat) chose its cut and starting positions, from which r²SCAN+rVV10 relaxed it, with its middle held. A reconstruction may have been missed.", "The values leave out spin–orbit coupling.", "The remaining notes are on the crystal's structure and ground state.", "Without spin–orbit coupling, a narrow gap in r²SCAN+rVV10 of a compound of Sb, Te, Hg or Tl can be too wide as well as too narrow."], "structure": {"cell": {"a": 13.619, "b": 4.325, "c": 9.984, "beta": 124.38}, "sites": [["In", "4i", 0.3837, 0, 0.6017], ["Te", "2a", 0, 0, 0], ["Te", "4i", 0.1795, 0, 0.6185], ["Te", "4i", 0.3996, 0, 0.1051]], "relaxed_in": "r²SCAN+rVV10", "starting_structure": "a calculated one from the Alexandria database", "slab": {"atoms": 21, "thickness_A": 20.2, "surface_cell": {"a": 4.33, "b": 8.6, "gamma": 75.4}}}, "values": {"surface_energy_J_per_m2": 0.16, "cleavage_energy_meV_per_A2": 19.6, "ionisation_energy_eV": 5.07, "electron_affinity_eV": 4.25, "ionisation_energy_hse06_eV": 5.19, "electron_affinity_hse06_eV": 4.09, "gap_at_face_eV": 0.82, "tensile_surface_stress_averaged_over_directions_N_per_m": 0.1, "outer_atoms_move_out_from_slab_middle_A": {"Te": 0.0}}, "ground_state": {"method": "r²SCAN+rVV10", "program": "dft", "energy_above_hull_meV_per_atom": 0, "magnetic_order": "none"}, "run_times": {"this_property": ["The learned potential PET-OMat, first guess at the structure, which DFT may not use (7 atoms): 9 s on 4 vCPUs (AMD EPYC).", "The learned potential PET-OMat, screening and relaxations of candidate slabs, 2 runs (at most 128 atoms): 82 s (1 face) and 3.9 min (14 faces) on 16 vCPUs (AMD EPYC).", "r²SCAN+rVV10 relaxation in a fixed cell, 4 runs (cell with vacuum): from 14 s (21 atoms, 18 k-points, 2 steps) to 71 s (70 atoms, 6 k-points, 4 steps) on 16 vCPUs (AMD EPYC), summing to 2.7 min.", "r²SCAN+rVV10 single point, 6 runs: from 12 s (14 atoms, 28 k-points, cell with vacuum) to 98 s (70 atoms, 12 k-points, cell with vacuum) on 16 vCPUs (AMD EPYC), summing to 3.5 min.", "r²SCAN+rVV10 single point, 2 runs: 17 s (14 atoms, 8 k-points, cell with vacuum) and 20 s (7 atoms, 140 k-points) on 4 vCPUs (AMD EPYC).", "r²SCAN+rVV10 single point with band energies, 2 runs (cell with vacuum): 43 s (21 atoms, 28 k-points, bands at 32 k-points) and 3.4 min (70 atoms, 12 k-points, bands at 17 k-points) on 16 vCPUs (AMD EPYC).", "r²SCAN+rVV10 single point with band energies (7 atoms, 81 k-points, bands at 1 k-point): 13 s on 4 vCPUs (AMD EPYC).", "HSE06 single point with band energies (7 atoms, 81 k-points, bands at 7 k-points): 28 s on 16 vCPUs (AMD EPYC).", "HSE06 single point, 2 runs (cell with vacuum): 33 s (14 atoms, 8 k-points) and 2.6 min (42 atoms, 4 k-points) on 16 vCPUs (AMD EPYC).", "Together these used 5.2 vCPU-hours.", "These runs were for 2 cuts of its faces together."]}}